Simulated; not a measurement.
{"formula": "La2Ni8Sb", "space_group": "Amm2", "property": "Mössbauer parameters", "of": {"nucleus": "121Sb"}, "method": {"name": "r²SCAN", "program": "dft", "known_error": "In our tests its isomer shifts missed 16 measured ones by 0.5 mm/s on average, and its quadrupole couplings missed 83 measured ones of various elements, three of them Sb's, by 10% in the median."}, "notes": ["The parameters are for atoms at rest. Velocities are for the γ ray of 37.13 keV. The coupling is eQVzz, for the ground level's tabulated quadrupole moment Q of −543 mb (Stone, IAEA, INDC(NDS)-0833, 2021).", "The hyperfine field rests on the calculated magnetic order, leaves out its orbital and dipolar parts, and isn't given as a value. At Sb in Pd₂MnSb it was 15% too large (Phys. Rev. C 13, OSTI 7362589).", "The isomer shift is against InSb, from the density at the nucleus by a straight line that is fitted to the measured shifts of 16 sites. In our tests that line put InSb itself at +0.47 mm/s, and not at zero. How well it ranks similar crystals hasn't been tested.", "Spin–orbit coupling is left out, which can move the gradients at and beside Sb. In our tests it moved some heavy elements' by next to nothing, and Bi's in Bi₂Se₃ by over half.", "The gradients are those of the magnetic state, whose order, uneven filling of the orbitals or slight distortion can give a site a gradient or an asymmetry that the structure's symmetry forbids."], "caution": "The crystal's structure or ground state is in some doubt; see the notes after the results.", "values": {"sites": {"Sb": {"isomer_shift_mm_per_s": 2.33, "quadrupole_coupling_mm_per_s": -0.51, "Vzz_1e21_V_per_m2": 1.17, "asymmetry": 0.41, "Vzz_axis": "along c (towards a neighbouring Ni)", "contact_hyperfine_field_T": null}}}, "structure": {"cell": {"a": 4.023, "b": 17.119, "c": 5.042}, "sites": [["La", "4d", 0, 0.1281, 0], ["Ni", "2a", 0, 0, 0.4376], ["Ni", "2b", 0.5, 0, 0.192], ["Ni", "4d", 0, 0.2102, 0.491], ["Ni", "4e", 0.5, 0.1274, 0.4729], ["Ni", "4e", 0.5, 0.2509, 0.2366], ["Sb", "2b", 0.5, 0, 0.7125]], "relaxed_in": "r²SCAN", "starting_structure": "a guess, made by putting other elements into a structure that a learned potential had relaxed, and scaling its cell"}, "ground_state": {"method": "r²SCAN", "program": "dft", "energy_above_hull_meV_per_atom": 125, "magnetic_order": "antiferromagnetic", "kind_of_order_is_decided_in_this_method": false}, "notes_on_the_results": {"notes": ["At Sb the calculation gives a contact hyperfine field of zero.", "By Löwdin's projections, Sb's valence shell holds 1.53 s and 3.76 p electrons, of which the p orbital along the axis of Vzz holds 1.24 electrons, and the two across it 1.26 each on average. These counts move charge from anions to cations, so they compare only between sites with like neighbours, and to about 0.03 electron. In our tests an imbalance of under 0.2 electron followed the gradient poorly. In a few test crystals an s electron was worth about −19 mm/s of shift, and a p electron +1.", "The remaining notes are on the crystal's structure and ground state.", "The magnetic order is undecided, since the lowest states are too close to rank with confidence. DFT often gives a metal weak moments that the real one lacks, so this one's may not be real."]}, "run_times": {"this_property": ["r²SCAN single point with electric field gradients, 2 runs (22 atoms, spin-polarised): 6.9 min (252 k-points) and 11 min (540 k-points) on 16 vCPUs (Intel Xeon).", "r²SCAN single point (22 atoms, 240 k-points, spin-polarised): 3.9 min on 16 vCPUs (AMD EPYC).", "Together these used 5.7 vCPU-hours."]}}